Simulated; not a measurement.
{"material": "amorphous SiO₂/largely crystalline HfO₂ with an oxide layer of 75% Sr and 25% Ho", "family": "dipole layers between amorphous silica and largely crystalline hafnia", "design": {"dopant": "Sr", "codopant": "Ho", "share": 25}, "added_cations_1e14_per_cm2": {"Ho": 1.81, "Sr": 5.44}, "method": "Learned potentials made this structure. NEP89 quenched the two films, and PET-MAD relaxed them, and then, with every mass set to 25 u, melted the middle of the stack at 5000 K, held it at 3200 K for 4.5 ps, cooled it to 1400 K in 9 ps and then to 100 K, and relaxed it. r²SCAN in our DFT code at 500 eV (PAW, Γ point, dipole correction) then relaxed it for up to 12 steps, towards 0.12 eV/Å. Atoms tagged 0 stayed where the potentials put them, and those tagged 2 moved as one body. The undoped stacks' and crystalline oxides' values were calculated beforehand in our DFT code, with the same PAW files. A threshold shift is the vacuum step of a blank, which is the same stack with a layer of HfO₂, less this stack's. The learned potential is poor for open 4f shells, so it melted Y in place of Ho, and only the DFT relaxation tells the two apart. There Ho is trivalent, with its 4f electrons held in the core, so their levels are left out of the gap.", "check_against_measurements": "This method missed its check: for six elements, differences between mean shifts were 0.32 V off, where 0.25 was allowed and predicting no change gives 0.44. That supports a large change's direction, and not its size. The other quantities are unchecked. No measured shift was compared for Ho. Measured with Sr alone, in other stacks: the most negative of five caps of unknown dose (Kirsch et al., Applied Physics Letters, 2008), whose shifts were 0.25 to 0.6 V in size (Sivasubramani et al., VLSI Symposium 2007).", "limits": "There is no silicon channel, gate metal or fixed charge, and the layer was put at the interface by hand. The potentials have no explicit long-range electrostatics. PET-MAD's energies favour large dipoles more than r²SCAN's do, so it probably exaggerates differences between layers. The slab's free faces can set its gap. The melt's height is fixed by an assumed volume for each oxide, which the added thickness mostly repeats.", "note": "This is one small glass. Its step scatters from glass to glass by 0.6 to 1.2 V, depending on the layer, so only the mean of many is a prediction. A state's shares are as our DFT code divides it among the atoms, and another division would give other shares.", "caution": "Some of these results are doubtful; see the notes after them.", "zero_of_the_shifts": "The blank only adds HfO₂ to HfO₂, which should shift nothing, yet its vacuum step lies 0.26 ± 0.05 V from that of the stack with no layer, for an unknown cause. So the zero of these shifts is unsure by about that much, and those from the blank were mostly more negative than the measured ones.", "threshold_shift_of_all_cells_V": {"mean": -0.954, "standard_error": 0.081, "cells": 128, "mean_from_the_stack_with_no_layer": -0.689}, "r2SCAN": {"vacuum_step_hafnia_less_silica_eV": -0.589, "slab_gap_eV": 4.092, "highest_filled_state_shares": {"Si": 0.0, "O": 0.95, "Hf": 0.04, "Sr": 0.0, "Ho": 0.0}, "lowest_empty_state_shares": {"Si": 0.05, "O": 0.61, "Hf": 0.12, "Sr": 0.17, "Ho": 0.05}, "threshold_shift_V": -0.807, "largest_force_left_eV_per_angstrom": 0.108, "dopants": {"Ho": {"effective_coordination_number": 4.55, "oxygen_bond_angstrom": 2.185, "share_of_its_oxygens_on_Si": 0.7, "share_of_its_oxygens_on_Hf": 0.3}, "Sr": {"effective_coordination_number": 5.54, "oxygen_bond_angstrom": 2.535, "share_of_its_oxygens_on_Si": 0.44, "share_of_its_oxygens_on_Hf": 0.64}}, "Si_O_Si_bridges": 42, "oxygens_on_one_Si": 12, "O_O_bonds": 0}, "structure_from_the_learned_potentials": {"cell_angstrom": [10.5, 10.5, 29.0], "elements": "Si O O Si O O O O O O O O O O Si O O O O Si O Si O Si O O O Si O O Si O Si Si O O O O O Si O O Si Si Si Si Si O O O O O O Si Si O O O Si Si Si Si O O O O O O Si Si O O O O Hf O O Hf Hf O O Hf O O O O O Hf Hf O O Hf Hf O O Hf O O O O O Hf O O O Hf Hf Hf O O Hf O O O Hf O O O O O O O O Hf O Hf Hf Hf Hf O O O O O O O O Hf Hf Hf Hf O O O O O Sr Sr Sr Sr O O O O Ho Ho Sr Sr O O O", "tags": "10011111001101001000000010101101100110010001010000011001001111001111100122122122222111111222112121112121222112121222112211221121211122121222111111111111111111111", "positions_angstrom": [[5.505, 5.076, 9.784], [6.033, 1.217, 6.237], [3.886, 8.082, 8.553], [8.849, 5.628, 12.829], [9.771, 0.762, 12.557], [0.894, 8.154, 12.306], [9.956, 0.73, 9.779], [6.4, 3.74, 9.966], [4.447, 2.524, 7.963], [1.002, 2.716, 5.2], [10.477, 2.905, 11.302], [8.031, 2.063, 11.184], [8.086, 0.843, 7.922], [1.635, 8.103, 9.784], [3.244, 1.565, 8.493], [6.092, 9.52, 7.769], [8.746, 5.037, 14.292], [9.304, 9.105, 7.972], [6.905, 5.936, 5.965], [1.547, 9.244, 5.804], [5.449, 5.414, 8.216], [9.769, 4.477, 8.432], [0.288, 3.91, 7.332], [2.596, 6.413, 5.927], [5.957, 8.762, 12.749], [10.462, 9.365, 5.524], [8.01, 9.596, 10.127], [6.982, 0.121, 6.939], [10.462, 5.386, 12.341], [4.137, 4.476, 10.41], [2.14, 1.703, 5.815], [8.197, 4.705, 11.601], [3.146, 3.355, 10.953], [4.805, 9.402, 8.74], [7.857, 9.764, 5.871], [8.83, 3.443, 9.212], [3.401, 8.171, 11.847], [8.753, 5.523, 7.742], [1.642, 5.239, 5.329], [2.756, 0.839, 12.529], [5.622, 3.816, 6.064], [9.032, 7.354, 5.908], [8.516, 5.862, 6.178], [9.15, 1.011, 16.316], [4.952, 2.414, 6.413], [9.576, 1.476, 11.181], [9.152, 8.893, 6.336], [4.192, 6.049, 5.907], [2.104, 0.169, 5.263], [2.278, 7.878, 5.222], [9.487, 4.816, 5.317], [2.702, 2.278, 9.826], [2.142, 10.378, 11.295], [5.515, 5.344, 6.58], [2.284, 7.912, 8.304], [5.174, 9.457, 10.355], [2.138, 6.531, 7.482], [2.01, 1.713, 7.451], [8.847, 10.316, 8.986], [1.926, 8.739, 11.258], [0.454, 4.444, 11.096], [7.858, 3.517, 10.517], [3.814, 0.082, 8.331], [1.738, 9.137, 7.407], [0.174, 5.101, 9.657], [1.784, 0.905, 13.765], [6.015, 6.372, 10.533], [4.206, 0.042, 12.764], [4.668, 9.212, 11.917], [0.465, 4.179, 5.742], [3.65, 2.209, 5.465], [8.026, 0.808, 15.209], [7.339, 9.943, 23.734], [2.091, 2.932, 23.751], [4.825, 9.864, 18.465], [2.092, 9.936, 23.739], [4.535, 6.429, 23.8], [2.292, 8.079, 19.713], [5.964, 2.932, 22.26], [9.779, 2.936, 23.797], [7.339, 2.939, 23.727], [0.719, 9.937, 22.267], [9.78, 6.439, 23.791], [3.441, 3.027, 15.878], [3.758, 9.625, 15.86], [3.706, 7.979, 18.068], [3.543, 0.873, 18.02], [2.523, 4.642, 16.241], [7.519, 4.468, 19.634], [2.091, 6.439, 23.75], [4.535, 2.926, 23.795], [0.721, 2.938, 22.276], [2.319, 4.719, 19.642], [6.204, 0.78, 17.973], [10.104, 4.686, 21.982], [2.598, 8.13, 16.307], [2.127, 8.184, 21.787], [8.808, 1.087, 17.929], [1.109, 4.816, 14.841], [0.976, 7.799, 15.105], [7.376, 8.186, 21.782], [7.57, 8.326, 19.631], [10.102, 8.188, 21.976], [1.274, 8.484, 17.873], [2.13, 4.689, 21.794], [8.634, 8.187, 23.364], [3.383, 1.179, 23.372], [7.44, 1.136, 19.595], [3.593, 5.159, 17.935], [7.377, 4.694, 21.778], [2.404, 1.197, 19.682], [4.534, 9.929, 23.798], [9.046, 8.045, 18.308], [9.78, 9.937, 23.79], [8.63, 1.187, 23.361], [7.374, 1.187, 21.776], [10.18, 10.224, 16.309], [0.881, 3.108, 20.12], [10.103, 1.19, 21.977], [4.848, 1.18, 21.976], [6.166, 9.908, 20.124], [1.089, 6.429, 20.088], [4.853, 4.683, 21.985], [3.383, 8.179, 23.373], [6.246, 2.877, 20.06], [5.06, 6.437, 18.645], [8.631, 4.686, 23.364], [10.202, 9.774, 18.454], [5.965, 9.932, 22.265], [3.362, 2.972, 19.706], [6.266, 4.893, 18.128], [3.694, 6.414, 20.115], [2.127, 1.191, 21.788], [4.851, 8.18, 21.982], [8.718, 2.738, 19.845], [7.341, 6.438, 23.744], [6.612, 6.448, 20.113], [0.722, 6.437, 22.273], [5.97, 6.433, 22.27], [3.386, 4.68, 23.378], [10.18, 2.958, 18.446], [3.484, 9.84, 19.977], [0.929, 9.751, 20.124], [1.179, 4.348, 17.793], [3.236, 6.434, 15.393], [10.055, 2.392, 16.251], [9.699, 6.148, 16.589], [2.058, 1.062, 16.134], [10.012, 9.388, 13.875], [5.807, 10.403, 14.764], [2.013, 4.411, 11.492], [9.026, 4.683, 18.315], [8.712, 10.019, 19.897], [0.875, 1.166, 18.362], [1.727, 6.464, 13.589], [7.246, 7.95, 11.156], [4.927, 2.891, 17.847], [10.178, 2.974, 13.949], [6.169, 8.184, 18.167], [8.568, 7.197, 12.678], [3.38, 2.333, 12.185]]}, "structure_after_r2SCAN": {"cell_angstrom": [10.5, 10.5, 29.0], "elements": "Si O O Si O O O O O O O O O O Si O O O O Si O Si O Si O O O Si O O Si O Si Si O O O O O Si O O Si Si Si Si Si O O O O O O Si Si O O O Si Si Si Si O O O O O O Si Si O O O O Hf O O Hf Hf O O Hf O O O O O Hf Hf O O Hf Hf O O Hf O O O O O Hf O O O Hf Hf Hf O O Hf O O O Hf O O O O O O O O Hf O Hf Hf Hf Hf O O O O O O O O Hf Hf Hf Hf O O O O O Sr Sr Sr Sr O O O O Ho Ho Sr Sr O O O", "tags": "10011111001101001000000010101101100110010001010000011001001111001111100122122122222111111222112121112121222112121222112211221121211122121222111111111111111111111", "positions_angstrom": [[5.554, 4.988, 9.775], [6.033, 1.217, 6.237], [3.886, 8.082, 8.553], [8.89, 5.387, 12.868], [9.812, 0.489, 12.474], [1.16, 7.785, 12.339], [9.999, 0.656, 9.719], [6.448, 3.639, 9.89], [4.447, 2.524, 7.963], [1.002, 2.716, 5.2], [10.532, 2.734, 11.307], [8.086, 1.935, 11.136], [8.086, 0.843, 7.922], [1.636, 8.005, 9.78], [3.244, 1.565, 8.493], [6.092, 9.52, 7.769], [8.805, 4.73, 14.302], [9.304, 9.105, 7.972], [6.905, 5.936, 5.965], [1.547, 9.244, 5.804], [5.449, 5.414, 8.216], [9.769, 4.477, 8.432], [0.288, 3.91, 7.332], [2.596, 6.413, 5.927], [6.096, 8.633, 12.636], [10.462, 9.365, 5.524], [8.044, 9.521, 10.136], [6.982, 0.121, 6.939], [10.494, 5.164, 12.392], [4.212, 4.37, 10.473], [2.14, 1.703, 5.815], [8.222, 4.547, 11.594], [3.2, 3.246, 10.983], [4.805, 9.402, 8.74], [7.857, 9.764, 5.871], [8.865, 3.383, 9.172], [3.606, 8.011, 11.691], [8.753, 5.523, 7.742], [1.642, 5.239, 5.329], [2.821, 0.648, 12.531], [5.622, 3.816, 6.064], [9.032, 7.354, 5.908], [8.516, 5.862, 6.178], [9.438, 0.333, 16.274], [4.952, 2.414, 6.413], [9.619, 1.311, 11.156], [9.152, 8.893, 6.336], [4.192, 6.049, 5.907], [2.104, 0.169, 5.263], [2.278, 7.878, 5.222], [9.487, 4.816, 5.317], [2.69, 2.242, 9.827], [2.207, 10.167, 11.321], [5.515, 5.344, 6.58], [2.284, 7.912, 8.304], [5.238, 9.504, 10.314], [2.138, 6.531, 7.482], [2.01, 1.713, 7.451], [8.831, 10.286, 8.984], [2.077, 8.51, 11.27], [0.478, 4.279, 11.111], [7.894, 3.392, 10.477], [3.814, 0.082, 8.331], [1.738, 9.137, 7.407], [0.174, 5.014, 9.706], [1.805, 0.704, 13.734], [6.117, 6.263, 10.529], [4.276, -0.131, 12.79], [4.788, 9.118, 11.848], [0.465, 4.179, 5.742], [3.65, 2.209, 5.465], [8.318, 0.178, 15.152], [7.708, 9.135, 23.645], [2.46, 2.124, 23.663], [5.166, 9.087, 18.426], [2.46, 9.128, 23.651], [4.903, 5.621, 23.712], [2.628, 7.301, 19.618], [6.332, 2.124, 22.171], [10.147, 2.128, 23.709], [7.707, 2.131, 23.639], [1.087, 9.129, 22.179], [10.149, 5.631, 23.703], [3.712, 2.327, 15.747], [3.926, 8.946, 15.616], [4.04, 7.253, 17.937], [3.853, 0.063, 17.913], [2.792, 3.941, 16.123], [7.834, 3.69, 19.546], [2.46, 5.631, 23.661], [4.903, 2.119, 23.707], [1.089, 2.13, 22.188], [2.668, 3.938, 19.538], [6.518, 0.007, 17.877], [10.472, 3.878, 21.893], [2.871, 7.446, 16.201], [2.496, 7.376, 21.699], [9.107, 0.387, 17.875], [1.267, 4.254, 14.825], [1.192, 7.233, 15.064], [7.744, 7.378, 21.694], [7.911, 7.544, 19.551], [10.47, 7.38, 21.887], [1.579, 7.723, 17.807], [2.499, 3.881, 21.706], [9.002, 7.379, 23.276], [3.752, 0.371, 23.284], [7.77, 0.376, 19.517], [3.907, 4.422, 17.783], [7.746, 3.886, 21.69], [2.734, 0.417, 19.587], [4.903, 9.121, 23.709], [9.372, 7.285, 18.224], [10.149, 9.129, 23.702], [8.999, 0.379, 23.273], [7.743, 0.379, 21.687], [10.448, 9.536, 16.241], [1.242, 2.316, 20.036], [10.471, 0.382, 21.889], [5.216, 0.372, 21.888], [6.521, 9.124, 20.039], [1.44, 5.64, 19.989], [5.221, 3.875, 21.896], [3.752, 7.371, 23.285], [6.574, 2.085, 19.96], [5.398, 5.667, 18.523], [8.999, 3.878, 23.276], [10.529, 9.025, 18.382], [6.333, 9.125, 22.177], [3.705, 2.191, 19.579], [6.582, 4.111, 18.026], [4.047, 5.632, 19.991], [2.496, 0.384, 21.699], [5.219, 7.372, 21.894], [9.055, 1.978, 19.8], [7.709, 5.63, 23.655], [6.943, 5.657, 20.015], [1.09, 5.629, 22.184], [6.338, 5.625, 22.182], [3.755, 3.872, 23.289], [10.497, 2.216, 18.398], [3.831, 9.057, 19.918], [1.274, 8.968, 20.037], [1.52, 3.563, 17.714], [3.444, 5.759, 15.247], [10.342, 1.71, 16.207], [9.983, 5.515, 16.55], [2.304, 0.372, 16.049], [10.179, 8.989, 13.784], [5.995, 9.99, 14.767], [2.05, 4.292, 11.512], [9.352, 3.933, 18.252], [9.051, 9.25, 19.799], [1.184, 0.396, 18.289], [1.877, 5.933, 13.565], [7.4, 7.788, 11.148], [5.228, 2.126, 17.734], [10.234, 2.536, 13.98], [6.509, 7.413, 18.086], [8.623, 6.971, 12.722], [3.408, 2.162, 12.168]]}, "notes_on_the_results": {"known_limit": "Where our DFT code holds a lanthanide's 4f shell in the core, it uses pslibrary's PAW files with an added f projector. That projector was set by agreement with VASP, so a repeat in VASP isn't wholly independent. "}, "run_times": ["melt and quench of 2 cells with the learned potential PET-MAD, 64 runs (161 atoms): 2,515 to 6,656 s each on 4 vCPUs (AMD EPYC, Intel Xeon).", "r²SCAN relaxation in our DFT code, 128 runs (161 atoms): 128 to 1,848 s each on 16 vCPUs (AMD EPYC, Intel Xeon).", "HSE06 single point in our DFT code, 4 runs (161 atoms): 502 to 836 s each on 16 vCPUs (AMD EPYC, Intel Xeon)."]}